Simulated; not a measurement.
{"material": "amorphous SiO₂/largely crystalline HfO₂ with an oxide layer of 50% Ra and 50% Th", "family": "dipole layers between amorphous silica and largely crystalline hafnia", "design": {"dopant": "Ra", "codopant": "Th", "share": 50}, "added_cations_1e14_per_cm2": {"Ra": 3.63, "Th": 3.63}, "method": "Learned potentials made this structure. NEP89 quenched the two films, and PET-MAD relaxed them, and then, with every mass set to 25 u, melted the middle of the stack at 5000 K, held it at 3200 K for 4.5 ps, cooled it to 1400 K in 9 ps and then to 100 K, and relaxed it. r²SCAN at 500 eV (PAW, Γ point, dipole correction) then relaxed it for up to 12 steps, towards 0.12 eV/Å. Atoms tagged 0 stayed where the potentials put them, and those tagged 2 moved as one body. The undoped stacks' and crystalline oxides' values were calculated beforehand in the DFT code, with the same PAW files. A threshold shift is the vacuum step of a blank, which is the same stack with a layer of HfO₂, less this stack's.", "check_against_measurements": "This method missed its check: for six elements, differences between mean shifts were 0.32 V off, where 0.25 was allowed and predicting no change gives 0.44. That supports a large change's direction, and not its size. The other quantities are unchecked. No measured shift was compared for Ra. No measured shift was compared for Th.", "limits": "There is no silicon channel, gate metal or fixed charge, and the layer was put at the interface by hand. The potentials have no explicit long-range electrostatics. PET-MAD's energies favour large dipoles more than r²SCAN's do, so it probably exaggerates differences between layers. The slab's free faces can set its gap. The melt's height is fixed by an assumed volume for each oxide, which the added thickness mostly repeats.", "note": "This is one small glass. Its step scatters from glass to glass by 0.6 to 1.2 V, depending on the layer, so only the mean of many is a prediction. A state's shares are as the DFT code divides it among the atoms, and another division would give other shares.", "zero_of_the_shifts": "The blank only adds HfO₂ to HfO₂, which should shift nothing, yet its vacuum step lies 0.26 ± 0.05 V from that of the stack with no layer, for an unknown cause. So the zero of these shifts is unsure by about that much, and those from the blank were mostly more negative than the measured ones.", "threshold_shift_of_all_cells_V": {"mean": -0.759, "standard_error": 0.076, "cells": 128, "mean_from_the_stack_with_no_layer": -0.494}, "r2SCAN": {"vacuum_step_hafnia_less_silica_eV": -1.486, "slab_gap_eV": 3.074, "highest_filled_state_shares": {"O": 0.94, "Si": 0.03, "Hf": 0.01, "Th": 0.0, "Ra": 0.01}, "lowest_empty_state_shares": {"O": 0.4, "Si": 0.0, "Hf": 0.58, "Th": 0.02, "Ra": 0.0}, "threshold_shift_V": -0.217, "largest_force_left_eV_per_angstrom": 0.371, "dopants": {"Ra": {"effective_coordination_number": 6.28, "oxygen_bond_angstrom": 2.83, "share_of_its_oxygens_on_Si": 0.52, "share_of_its_oxygens_on_Hf": 0.52}, "Th": {"effective_coordination_number": 5.01, "oxygen_bond_angstrom": 2.292, "share_of_its_oxygens_on_Si": 0.32, "share_of_its_oxygens_on_Hf": 0.68}}, "Si_O_Si_bridges": 42, "oxygens_on_one_Si": 12, "O_O_bonds": 0}, "structure_from_the_learned_potentials": {"cell_angstrom": [10.5, 10.5, 30.0], "elements": "O O O O O Si Si Si Si O Si Si O O O O O O O O Si Si O O Si Si O O O O Si O O Si Si O O Si O O Si Si Si Si O Si O O O O O O Si Si O O O Si O O O O O Si O O O O O Si O O Hf O Hf Hf Hf Hf O O O O O O O O O O O Hf O O O O O O O O O O O O O O Hf Hf Hf O O O O O Hf Hf Hf O O O O O Hf Hf Hf Hf Hf Hf O Hf O Hf Hf O O O O O Hf Hf O O Hf O O O O O O Th O Th O Th Ra O Th Ra Ra O O O O O O Ra", "tags": "01101001111001001110010101100011110000111111101110000111000000000011100122111121112121122122212112121221121221212121121212212222112211112122211211111111111111111111", "positions_angstrom": [[1.5, 6.109, 8.695], [0.241, 2.33, 11.708], [7.247, 1.715, 11.906], [9.453, 1.032, 5.368], [0.616, 2.014, 16.186], [4.208, 8.184, 6.373], [9.647, 2.476, 6.163], [6.761, 0.266, 12.502], [1.966, 9.236, 10.856], [3.362, 10.08, 10.797], [7.088, 4.867, 9.554], [3.072, 6.487, 8.562], [7.533, 4.379, 8.064], [5.084, 7.584, 11.569], [8.498, 3.562, 5.749], [2.8, 2.696, 7.687], [1.856, 1.511, 9.757], [9.129, 6.694, 12.732], [6.151, 6.197, 9.504], [9.347, 2.106, 7.726], [7.524, 4.675, 6.478], [8.763, 6.709, 11.18], [7.769, 8.031, 7.807], [5.987, 3.805, 12.886], [6.704, 9.218, 7.837], [0.456, 7.312, 8.968], [7.598, 7.806, 10.936], [3.265, 4.152, 5.603], [8.193, 6.123, 6.093], [9.105, 8.671, 5.567], [2.182, 1.515, 16.222], [4.712, 1.946, 11.232], [9.604, 0.72, 9.803], [6.071, 2.832, 11.611], [9.963, 10.041, 5.879], [0.976, 9.902, 5.36], [5.645, 8.907, 6.652], [2.952, 1.328, 8.552], [5.844, 10.194, 11.263], [2.427, 0.733, 14.832], [6.12, 7.632, 10.299], [3.593, 6.869, 11.668], [0.486, 1.19, 10.632], [7.057, 4.012, 14.186], [10.076, 7.052, 10.287], [2.338, 2.895, 6.13], [8.513, 3.525, 13.77], [3.464, 6.492, 10.104], [6.89, 5.568, 14.712], [3.351, 7.867, 7.726], [0.69, 3.065, 5.998], [9.98, 10.101, 7.502], [4.397, 5.188, 6.241], [4.66, 0.492, 10.47], [5.865, 8.821, 9.202], [6.355, 3.079, 15.408], [5.934, 4.643, 6.038], [2.359, 10.478, 5.975], [3.961, 5.355, 7.809], [3.424, 9.337, 5.553], [2.252, 0.192, 7.607], [2.692, 1.472, 5.38], [4.458, 0.77, 8.815], [8.807, 7.499, 6.7], [10.143, 7.243, 7.563], [4.354, 6.725, 5.626], [1.377, 8.592, 9.48], [8.32, 5.26, 10.548], [6.348, 3.612, 10.227], [9.003, 0.622, 8.283], [7.481, 0.161, 7.853], [0.875, 10.273, 11.457], [3.891, 4.932, 24.211], [5.041, 3.181, 24.636], [8.862, 8.131, 20.66], [1.016, 4.011, 16.791], [3.721, 9.373, 17.506], [6.201, 1.439, 19.814], [10.291, 3.19, 24.64], [8.291, 1.605, 16.442], [6.641, 6.866, 21.0], [6.957, 3.112, 20.996], [2.599, 3.188, 24.587], [1.67, 5.429, 15.5], [5.362, 4.932, 22.822], [4.614, 10.41, 16.025], [2.855, 8.454, 15.772], [5.36, 8.434, 22.82], [10.288, 10.189, 24.635], [5.57, 8.439, 19.947], [7.846, 10.188, 24.585], [7.888, 8.438, 22.628], [5.362, 1.435, 22.817], [4.425, 2.178, 20.214], [2.596, 10.185, 24.582], [1.483, 10.26, 20.966], [7.38, 4.496, 18.316], [2.64, 1.44, 22.628], [9.128, 5.873, 20.276], [2.638, 8.439, 22.623], [1.514, 6.43, 20.953], [5.038, 10.184, 24.632], [5.036, 6.682, 24.635], [9.662, 4.359, 16.192], [7.167, 4.997, 20.223], [1.226, 10.19, 23.11], [8.654, 3.25, 17.458], [7.889, 4.936, 22.63], [10.287, 6.686, 24.636], [2.164, 8.234, 18.244], [7.844, 6.691, 24.586], [7.401, 9.747, 15.762], [6.48, 3.184, 23.11], [9.204, 1.627, 20.993], [1.23, 3.191, 23.112], [9.618, 8.012, 15.707], [3.888, 7.289, 20.454], [7.891, 1.44, 22.629], [9.237, 10.234, 20.875], [7.848, 3.188, 24.587], [3.583, 5.337, 20.738], [3.889, 8.433, 24.208], [9.139, 8.437, 24.213], [0.401, 4.878, 19.919], [6.476, 6.684, 23.111], [9.142, 4.936, 24.214], [2.595, 6.689, 24.579], [3.894, 1.434, 24.211], [7.607, 8.532, 19.265], [6.382, 0.963, 15.924], [6.477, 10.185, 23.11], [0.111, 8.439, 22.823], [0.349, 2.986, 21.006], [10.394, 3.369, 18.521], [0.055, 8.252, 19.708], [6.237, 10.233, 20.885], [9.143, 1.439, 24.215], [2.047, 8.409, 20.252], [0.112, 1.443, 22.824], [2.64, 4.934, 22.626], [1.225, 6.688, 23.107], [2.385, 0.621, 17.628], [0.98, 5.641, 18.117], [0.11, 4.938, 22.821], [2.445, 8.111, 11.959], [2.402, 4.075, 19.824], [2.876, 2.982, 16.563], [1.021, 7.282, 16.49], [5.786, 0.582, 13.791], [7.672, 7.883, 14.386], [3.229, 5.78, 12.725], [2.5, 1.499, 19.916], [9.704, 1.294, 13.894], [5.966, 1.013, 17.947], [3.914, 9.585, 14.056], [4.905, 5.192, 16.527], [9.206, 9.971, 17.689], [5.171, 8.121, 18.044], [5.204, 4.977, 19.738], [5.455, 8.153, 14.339], [3.769, 9.804, 19.614], [7.943, 9.799, 12.955], [8.285, 1.791, 19.251], [0.75, 4.842, 12.789]]}, "structure_after_r2SCAN": {"cell_angstrom": [10.5, 10.5, 30.0], "elements": "O O O O O Si Si Si Si O Si Si O O O O O O O O Si Si O O Si Si O O O O Si O O Si Si O O Si O O Si Si Si Si O Si O O O O O O Si Si O O O Si O O O O O Si O O O O O Si O O Hf O Hf Hf Hf Hf O O O O O O O O O O O Hf O O O O O O O O O O O O O O Hf Hf Hf O O O O O Hf Hf Hf O O O O O Hf Hf Hf Hf Hf Hf O Hf O Hf Hf O O O O O Hf Hf O O Hf O O O O O O Th O Th O Th Ra O Th Ra Ra O O O O O O Ra", "tags": "01101001111001001110010101100011110000111111101110000111000000000011100122111121112121122122212112121221121221212121121212212222112211112122211211111111111111111111", "positions_angstrom": [[1.5, 6.109, 8.695], [0.25, 2.269, 11.665], [7.287, 1.677, 11.789], [9.453, 1.032, 5.368], [0.683, 1.723, 16.188], [4.208, 8.184, 6.373], [9.647, 2.476, 6.163], [6.84, 0.239, 12.42], [1.986, 9.208, 10.837], [3.38, 10.065, 10.816], [7.095, 4.882, 9.547], [3.072, 6.487, 8.562], [7.533, 4.379, 8.064], [5.044, 7.62, 11.508], [8.498, 3.562, 5.749], [2.8, 2.696, 7.687], [1.855, 1.464, 9.742], [9.194, 6.676, 12.643], [6.15, 6.204, 9.474], [9.347, 2.106, 7.726], [7.524, 4.675, 6.478], [8.791, 6.739, 11.11], [7.769, 8.031, 7.807], [6.039, 3.679, 12.947], [6.704, 9.218, 7.837], [0.484, 7.338, 8.942], [7.577, 7.796, 10.934], [3.265, 4.152, 5.603], [8.193, 6.123, 6.093], [9.105, 8.671, 5.567], [2.252, 1.254, 16.08], [4.723, 1.938, 11.221], [9.604, 0.678, 9.79], [6.1, 2.793, 11.598], [9.963, 10.041, 5.879], [0.976, 9.902, 5.36], [5.645, 8.907, 6.652], [2.952, 1.328, 8.552], [5.867, 10.173, 11.218], [2.414, 0.46, 14.674], [6.111, 7.632, 10.273], [3.591, 6.829, 11.64], [0.487, 1.139, 10.603], [7.284, 3.892, 14.094], [10.07, 7.169, 10.235], [2.338, 2.895, 6.13], [8.674, 3.385, 13.538], [3.476, 6.422, 10.094], [7.194, 5.479, 14.504], [3.351, 7.867, 7.726], [0.69, 3.065, 5.998], [9.98, 10.101, 7.502], [4.397, 5.188, 6.241], [4.668, 0.483, 10.467], [5.852, 8.821, 9.182], [6.749, 3.051, 15.435], [5.934, 4.643, 6.038], [2.359, 10.478, 5.975], [3.961, 5.355, 7.809], [3.424, 9.337, 5.553], [2.252, 0.192, 7.607], [2.692, 1.472, 5.38], [4.458, 0.77, 8.815], [8.807, 7.499, 6.7], [10.143, 7.243, 7.563], [4.354, 6.725, 5.626], [1.444, 8.597, 9.432], [8.368, 5.291, 10.473], [6.345, 3.658, 10.26], [9.003, 0.622, 8.283], [7.481, 0.161, 7.853], [0.871, 10.218, 11.429], [3.945, 4.543, 23.986], [5.095, 2.792, 24.41], [8.931, 7.766, 20.415], [1.16, 3.756, 16.715], [3.844, 9.11, 17.307], [6.255, 1.109, 19.632], [10.345, 2.802, 24.414], [8.412, 1.336, 16.229], [6.663, 6.505, 20.783], [7.066, 2.75, 20.787], [2.653, 2.799, 24.361], [1.85, 5.202, 15.454], [5.415, 4.543, 22.596], [4.674, 10.214, 15.84], [2.963, 8.162, 15.582], [5.414, 8.045, 22.594], [10.341, 9.8, 24.409], [5.649, 8.085, 19.713], [7.9, 9.799, 24.36], [7.942, 8.049, 22.402], [5.416, 1.046, 22.592], [4.507, 1.889, 20.166], [2.65, 9.796, 24.357], [1.569, 9.872, 20.758], [7.522, 4.298, 18.115], [2.694, 1.051, 22.402], [9.177, 5.577, 20.141], [2.692, 8.05, 22.397], [1.537, 6.081, 20.764], [5.092, 9.795, 24.407], [5.09, 6.293, 24.409], [9.897, 4.178, 15.86], [7.205, 4.642, 19.983], [1.28, 9.801, 22.884], [8.636, 3.149, 16.977], [7.943, 4.547, 22.405], [10.341, 6.298, 24.41], [2.272, 8.008, 18.04], [7.898, 6.302, 24.36], [7.418, 9.523, 15.709], [6.534, 2.795, 22.885], [9.244, 1.247, 20.758], [1.284, 2.802, 22.886], [9.796, 7.916, 15.462], [3.918, 6.9, 20.15], [7.945, 1.051, 22.404], [9.343, 9.858, 20.695], [7.902, 2.799, 24.361], [3.613, 4.942, 20.463], [3.943, 8.044, 23.983], [9.193, 8.048, 23.988], [0.388, 4.537, 19.723], [6.53, 6.295, 22.885], [9.196, 4.548, 23.989], [2.649, 6.3, 24.353], [3.948, 1.045, 23.985], [7.667, 8.182, 19.052], [6.482, 0.762, 15.793], [6.531, 9.796, 22.884], [0.164, 8.05, 22.598], [0.393, 2.605, 20.766], [10.256, 3.225, 18.274], [0.111, 7.888, 19.416], [6.317, 9.871, 20.689], [9.197, 1.05, 23.989], [2.08, 8.025, 20.03], [0.166, 1.054, 22.598], [2.694, 4.545, 22.4], [1.278, 6.299, 22.881], [2.517, 0.352, 17.46], [1.064, 5.4, 17.999], [0.164, 4.549, 22.596], [2.45, 8.069, 11.927], [2.401, 3.696, 19.539], [2.956, 2.717, 16.304], [1.073, 7.036, 16.388], [5.866, 0.515, 13.712], [7.782, 7.799, 14.28], [3.363, 5.784, 12.77], [2.635, 1.122, 19.754], [9.951, 0.962, 13.84], [5.941, 0.832, 17.763], [3.989, 9.375, 13.912], [4.576, 5.37, 15.31], [9.347, 9.802, 17.55], [5.262, 7.842, 17.808], [5.252, 4.558, 19.588], [5.517, 7.918, 14.243], [3.91, 9.514, 19.418], [8.021, 9.772, 12.858], [8.297, 1.366, 19.067], [0.502, 4.624, 12.879]]}, "run_times": ["melt and quench of 2 cells with the learned potential PET-MAD, 64 runs (164 atoms): 2,146 to 8,077 s each on 4 vCPUs (AMD EPYC, Intel Xeon).", "r²SCAN relaxation, 128 runs (164 atoms): 296 to 2,464 s each on 16 vCPUs (AMD EPYC, Intel Xeon).", "HSE06 single point, 4 runs (164 atoms): 992 to 1,272 s each on 16 vCPUs (Intel Xeon)."]}